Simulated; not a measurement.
{"formula": "Ca4Ag3Sn", "space_group": "R-3m", "property": "Bader charges", "method": {"name": "r²SCAN, with Bader's analysis of the density", "program": "our DFT code", "known_error": "In our tests on over 100 crystals, our DFT code's and VASP's mean charges of an element differed by 0.01 e in the median, and by about 0.3 e at most, in perchlorates, where our DFT code's match a calculation with all the electrons."}, "notes": ["Sites are numbered by element in the order of the structure's list, and are given only where an element's atoms differ by 0.05 e or more.", "A Bader charge is not an oxidation state: in a salt it's usually smaller, and in an alloy it also counts how the atoms share the space.", "Our own script averages the atoms' charges, and gives any maximum of the density on a bond between two like atoms of a non-metal or metalloid to those atoms.", "Electrons between the atoms, as in an electride, count as an atom's unless the density has a maximum there.", "The values leave out spin–orbit coupling."], "values": {"mean_charges_e": {"Ca": 1.34, "Ag": -1.2, "Sn": -1.78}, "charges_of_unlike_sites_e": {"Ag1": -1.26, "Ag2": -1.17}, "mean_basin_volumes_Å3": {"Ca": 15.1, "Ag": 34.2, "Sn": 43.6}}, "structure": {"cell": {"a": 5.236, "c": 26.068}, "sites": [["Ca", "6c", 0, 0, 0.1232], ["Ca", "6c", 0, 0, 0.374], ["Ag", "3a", 0, 0, 0], ["Ag", "6c", 0, 0, 0.2521], ["Sn", "3b", 0, 0, 0.5]], "relaxed_in": "r²SCAN", "starting_structure": "a calculated one from the Alexandria database"}, "ground_state": {"method": "r²SCAN", "program": "our DFT code", "energy_above_hull_meV_per_atom": 35, "magnetic_order": "none"}, "run_times": {"this_property": ["Our DFT code, r²SCAN single point with Bader charges (8 atoms, 500 k-points): 19 s on 4 vCPUs (AMD EPYC)."]}}